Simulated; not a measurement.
{"formula": "Sc12Co6Ru", "space_group": "Im-3", "property": "magnetocrystalline anisotropy and orbital moments", "method": {"name": "r²SCAN with spin–orbit coupling, by second variation with a local stand-in for r²SCAN's exchange–correlation kernel in the spins' response", "program": "dft", "known_error": "We haven't tested its orbital moments against measurements."}, "notes": ["Orbital moments are means over a site's atoms, within atomic spheres, in second variation, and positive where parallel to the atom's spin.", "The finest k-mesh has 125 points, with 191 empty bands and a smearing of 0.1 eV.", "The remaining notes are on the crystal's structure and ground state.", "r²SCAN puts the magnetic metals Cr, Fe and Co too low in energy beside many of their compounds, so one that has been made can seem unstable, most of all where that element is among its competing phases.", "r²SCAN can give a metal moments that are too large, or that the real one lacks, and can choose the wrong order."], "values": {"anisotropy_constant_MJ_per_m3": null, "orbital_moments_μB": {"spins along a": {"Sc": -0.003, "Co": 0.036, "Ru": 0.011}}}, "structure": {"cell": {"a": 8.874}, "sites": [["Sc", "24g", 0, 0.19, 0.2902], ["Co", "12e", 0.1215, 0, 0.5], ["Ru", "2a", 0, 0, 0]], "relaxed_in": "r²SCAN", "starting_structure": "a calculated one from the Alexandria database"}, "ground_state": {"method": "r²SCAN", "program": "dft", "energy_above_hull_meV_per_atom": 128, "magnetic_order": "ferrimagnetic"}, "notes_on_the_results": {"notes": ["Spin–orbit coupling is added to the collinear state by second variation. In r²SCAN the spin moments within atomic spheres are Sc −0.14, Co 0.89, Ru 0.13 μB.", "The crystal and its order are cubic, so to second order in the coupling no direction is favoured. The fourth-order constant that is left isn't calculated. In a metal it is usually some hundredths of a MJ/m³, but can be much more where an atom has a large orbital moment."]}, "run_times": {"this_property": ["r²SCAN single point with force-theorem magnetic anisotropy (19 atoms, 5×5×5 k-mesh, spin-polarised): 92 s on 16 vCPUs (Intel Xeon)."]}}